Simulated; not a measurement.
{"material": "amorphous Ti₆₃Al₂₄La₁₃ oxide", "nominal_atomic_percent": {"Al": 8.53, "La": 4.62, "O": 64.48, "Ti": 22.38}, "how_its_cells_were_made": "The learned potential PET-MAD-S 1.6 cooled 6 melts of about 101 atoms (starting temperature 3000 to 3600 K) at 65 to 79 K/ps, with its pressure corrected to DFT's, to 45% of their starting temperature, and then to 300 K in a few ps. VASP, in r²SCAN+rVV10 without spin, then relaxed each glass's atoms and volume at 0 K. Springs kept the hot anions from pairing. So fast a quench leaves more disorder than a real glass has, and the composition may really crystallise or unmix.", "cell": "Number 2 of 6. One cell's values scatter about the glass's.", "atoms_in_the_cell": {"Al": 8, "La": 4, "O": 62, "Ti": 22}, "structure": {"method": "A learned potential's quench, last relaxed in r²SCAN+rVV10 by our DFT code.", "cubic_cell_side_angstrom": 10.249, "positions_angstrom": {"Al": [[4.19, 2.89, 7.47], [4.31, 0.39, 8.7], [4.53, 2.9, 0.54], [8.99, 0.99, 1.2], [6.34, 7.2, 6.51], [6.19, 4.07, 5.72], [3.79, 9.1, 5.77], [1.83, 4.15, 0.64]], "La": [[3.61, 2.54, 3.95], [5.53, 6.15, 2.9], [0.92, 7.24, 7.69], [9.39, 2.38, 4.14]], "O": [[4.21, 3.64, 9.17], [4.98, 4.67, 7.12], [7.47, 8.9, 9.02], [6.97, 5.75, 5.66], [7.28, 3.58, 7.21], [4.74, 6.67, 0.21], [5.51, 1.67, 8.17], [9.94, 8.57, 9.19], [2.62, 0.5, 5.25], [5.22, 2.38, 5.88], [2.88, 5.34, 0.01], [0.09, 0.16, 4.26], [9.94, 7.78, 4.81], [5.16, 4.05, 1.87], [0.37, 0.87, 8.51], [8.49, 5.67, 9.14], [2.54, 8.34, 4.6], [1.36, 3.29, 4.18], [4.87, 9.77, 7.13], [4.69, 7.36, 5.74], [0.51, 4.57, 7.68], [6.38, 2.65, 0.17], [1.54, 10.06, 0.32], [2.71, 6.08, 2.62], [9.0, 3.17, 8.84], [9.54, 7.15, 1.35], [4.86, 9.32, 9.82], [5.88, 6.84, 8.22], [7.95, 4.36, 1.73], [0.64, 2.26, 6.48], [3.02, 1.38, 7.82], [8.37, 1.0, 9.83], [1.57, 2.77, 9.8], [7.67, 0.83, 7.49], [3.15, 6.26, 7.8], [7.44, 8.53, 6.13], [6.87, 3.52, 4.04], [7.75, 6.75, 3.4], [5.3, 1.38, 2.49], [5.25, 10.0, 4.71], [7.86, 1.54, 2.42], [1.9, 5.9, 5.47], [2.88, 3.07, 1.59], [6.34, 9.4, 1.83], [1.25, 8.35, 2.49], [9.14, 6.45, 6.76], [7.56, 0.89, 5.02], [2.9, 3.68, 6.4], [0.02, 5.7, 3.58], [2.74, 0.58, 2.54], [4.62, 4.79, 4.63], [9.95, 9.61, 6.79], [1.75, 7.5, 10.09], [0.21, 1.79, 1.73], [9.21, 9.54, 1.39], [3.95, 8.41, 1.93], [2.39, 9.07, 7.15], [0.24, 4.77, 0.76], [3.91, 1.19, 0.16], [7.06, 7.03, 0.92], [9.37, 4.33, 5.52], [7.95, 9.22, 3.59]], "Ti": [[8.75, 4.78, 7.53], [3.72, 5.66, 6.02], [4.32, 5.53, 8.94], [3.02, 6.99, 1.01], [8.88, 6.13, 4.84], [8.89, 9.24, 5.26], [8.95, 9.97, 8.43], [0.46, 8.59, 0.64], [6.75, 3.14, 2.23], [1.19, 4.04, 5.8], [6.2, 7.92, 9.69], [1.58, 0.46, 6.95], [1.86, 1.42, 0.99], [7.28, 2.24, 8.84], [1.73, 9.8, 3.75], [8.07, 8.12, 2.06], [6.12, 0.74, 6.38], [6.58, 0.26, 3.49], [1.39, 6.85, 3.72], [8.91, 5.53, 0.65], [4.6, 10.01, 1.39], [0.42, 2.72, 8.37]]}}, "density": {"method": "The volume that VASP's r²SCAN+rVV10 gave after the learned potential's quench.", "known_error": "It was 4% from the measured density (root mean square) in 45 oxide glasses and dense films.", "g_per_cm3": 4.34}, "thermal_conductivity": {"method": "Calculated by the harmonic theory of Allen and Feldman, in r²SCAN+rVV10 without spin, by our plane-wave PAW DFT code. That relaxed the cell's atoms again at its volume, to 0.003 eV/Å, and found its force constants by perturbation theory, at 500 eV and Γ. They were interpolated to 4×4×4 wavevectors, with the long-ranged forces of the Born charges. A mode's diffusivity sums its couplings to the others by the heat flux, and we gave that sum's delta function a Gaussian's standard deviation of 1.3 meV, which is four spacings of the lower half of the modes. The modes have Bose–Einstein statistics, and the structure is frozen at every temperature. Anharmonicity, the long free paths of sound waves, any electrons' heat and a film's interfaces are left out.", "known_error": "It usually reads low, and it failed its check on films. For about 55 bulk oxide glasses at room temperature, it gave a median 0.8 of the measured value, and 0.65 to 1.1 for eight in ten. About a quarter of those were measured as diffusivities, which we multiplied by our own heat capacities. For 19 oxide and nitride films the median was 0.8 too, but that range was 0.5 to 1.6, and it predicted the changes between one laboratory's films no better than assuming none. In–Zn and In–Ga–Zn oxides read 0.45 to 0.75, and no oxide of Hf or Zr could be checked. Other temperatures are nearly unchecked, and the cold values can be much lower still, as Si₃N₄'s was at 100 K.", "at_300_k_w_per_m_k": 1.21, "along_x_y_and_z_at_300_k_w_per_m_k": [1.23, 1.16, 1.24], "by_temperature_w_per_m_k": {"100 K": 0.504, "150 K": 0.766, "200 K": 0.965, "250 K": 1.11, "300 K": 1.21, "400 K": 1.34, "500 K": 1.41, "600 K": 1.46}}, "dielectric_response": {"method": "Perturbation theory in r²SCAN+rVV10 by our DFT code, on a shifted 2×2×2 mesh, with the ions' part from the harmonic modes at Γ. One soft mode can dominate that part in a cell.", "known_error": "These weren't themselves checked against measurements. In 356 oxide cells both constants were a median 2% above those of a method in VASP, whose static constant erred by about 25% against measured oxides. That one was 1.6 to 1.8 times too high for five of nine films with much La or Zr, and only 0.4 to 0.6 of the four highest measured constants, those of Nb₂O₅, SrTa₂O₆, LaLuO₃ and a bismuth borate.", "electronic_dielectric_constant": 4.92, "static_dielectric_constant": 27.0, "mean_born_charges_e": {"Al": 3.36, "La": 4.48, "O": -2.48, "Ti": 4.94}}, "run_times": ["r²SCAN+rVV10 relaxation, perturbation theory with a field and Allen–Feldman sums in our DFT code (96 atoms): 476 s on 16 vCPUs (AMD EPYC)."]}